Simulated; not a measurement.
{"formula": "La9AlGe3S21", "space_group": "R3", "property": "refractive index and optical absorption", "method": {"name": "r²SCAN by independent particles, moved to HSE06's gap, without excitons, local fields, phonons or spin–orbit coupling", "program": "dft", "known_error": "In our tests on 54 crystals with direct gaps over 1.2 eV, it missed the refractive index measured below the gap by 3% on average, while Abbe numbers were about a quarter too high, and absorption near the edge was often only half the measured."}, "notes": ["r²SCAN misplaces the f levels of La, so the transitions from or to them are unreliable.", "The onsets share the error of HSE06's gap. In our tests on 150 semiconductors to which it gave 1 to 4 eV, HSE06 missed the measured gap by 0.3 eV on average, and was up to about 1 eV too narrow in ionic ones.", "Coordinates of k are in the reciprocal axes of the conventional cell.", "The remaining notes are on the crystal's structure and ground state.", "The gap in r²SCAN is typically 20 to 30% too narrow, by our tests."], "values": {"refractive_index_at_long_wavelengths": 2.5, "electronic_permittivity": 6.27, "refractive_index_at_589_nm": 2.65, "birefringence_at_long_wavelengths": 0.003, "birefringence_at_589_nm": 0.002, "abbe_number": 13, "onset_of_direct_absorption_at_1_per_μm_eV": 3.22, "onset_above_band_gap_eV": 0.35, "onset_of_direct_absorption_at_10_per_μm_eV": 3.69, "direct_absorption_at_589_nm_per_μm": 0, "efficiency_of_an_ideal_solar_cell_0.5_μm_thick_by_direct_absorption_percent": 2.6}, "structure": {"cell": {"a": 17.906, "c": 17.609}, "sites": [["La", "9b", 0.0298, 0.8331, 0], ["La", "9b", 0.0339, 0.8474, 0.6644], ["La", "9b", 0.037, 0.8365, 0.3262], ["La", "9b", 0.1674, 0.4682, 0.4936], ["La", "9b", 0.1697, 0.4671, 0.165], ["La", "9b", 0.1799, 0.4802, 0.8321], ["Al", "3a", 0, 0, 0.4073], ["Al", "3a", 0, 0, 0.9073], ["Ge", "9b", 0.0003, 0.3302, 0.0242], ["Ge", "9b", 0.0043, 0.6695, 0.5243], ["S", "9b", 0.006, 0.3368, 0.9005], ["S", "9b", 0.0078, 0.6683, 0.4005], ["S", "9b", 0.0141, 0.4555, 0.4067], ["S", "9b", 0.0214, 0.8945, 0.8296], ["S", "9b", 0.022, 0.8966, 0.4819], ["S", "9b", 0.0243, 0.4553, 0.0733], ["S", "9b", 0.0257, 0.8791, 0.1589], ["S", "9b", 0.0258, 0.4602, 0.7409], ["S", "9b", 0.1211, 0.7698, 0.9081], ["S", "9b", 0.124, 0.0186, 0.9825], ["S", "9b", 0.1239, 0.7624, 0.2389], ["S", "9b", 0.1256, 0.7748, 0.574], ["S", "9b", 0.128, 0.0248, 0.3294], ["S", "9b", 0.1475, 0.0259, 0.658]], "relaxed_in": "r²SCAN", "starting_structure": "a guess, made by putting other elements into another crystal's structure, and relaxing or resizing it with learned potentials"}, "ground_state": {"method": "r²SCAN", "program": "dft", "energy_above_hull_meV_per_atom": 0, "magnetic_order": "none"}, "notes_on_the_results": {"notes": ["Every transition is moved up by 0.55 eV, which makes the least direct gap 3.05 eV, as in HSE06. The band gap in HSE06 is 2.87 eV, and without phonons nothing is absorbed between the two. The calculated cell is nearly 3 copies of a smaller one, whose bands it folds together, so the least direct gap here may be an indirect gap of that smaller cell.", "The transition across r²SCAN's least direct gap, at a point near k = (0, 0, 0.98) in this cell's folded zone, is forbidden or nearly so: its Kane energy 2|p|²/m is under 0.01 eV. The first transition at that point whose mean Kane energy is 1 eV or more lies 0.91 eV higher.", "Some polarisation reaches 1 per μm at 3.18 eV, and at 3.26 eV all of them do, a spread of 0.08 eV. By axis, it is first reached at 3.18 eV across c and 3.26 eV along c.", "Up to 10 eV, the mean ε₂, smoothed by 0.1 eV, has a peak of 10 at 7.0 eV.", "Sunlight (AM1.5G) offers 2.6 mA/cm² above the band gap of 2.87 eV, of which a film 500 nm thick on a mirror, with no reflection at its front, absorbs 1.1 by direct transitions. With only the radiative loss of a perfect absorber with that gap, a film's efficiency would be 2.6%."]}, "run_times": {"this_property": ["HSE06 single point with band energies (68 atoms, 4 k-points, bands at 3 k-points): 4.1 min on 32 vCPUs (Intel Xeon).", "r²SCAN single point with independent-particle optics (68 atoms, 3×3×3 k-mesh, 783 bands, k·p interpolation between the k-points): 5.3 min on 16 vCPUs (Intel Xeon).", "r²SCAN single point with independent-particle optics (68 atoms, 3×3×3 k-mesh, 1 k-point for the optics, 347 empty bands): 7.4 min on 16 vCPUs (Intel Xeon).", "Together these used 5.6 vCPU-hours."]}}